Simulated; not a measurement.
{"formula": "Cu0.75Ag0.25GaS2", "space_group": "I-42d", "property": "random alloy", "of": {"alloy": "Cu1-xAgxGaS2", "x": 0.25}, "method": {"name": "r²SCAN on a special quasirandom cell of 128 atoms, at 0 K and without the entropy of mixing; the gap is HSE06's without spin–orbit coupling, self-consistent on one k-point, plus what a dense mesh adds in the end members, and with degenerate band edges averaged", "program": "The DFT code, and icet 4.0 for the arrangement", "known_error": "In our tests on 14 alloys of tetrahedral semiconductors, the gap (with spin–orbit coupling, where that was calculated) was on average 0.2 eV narrower than the measured one (mostly at low temperature); outside the nitrides the bowing was on average 0.1 eV off, and usually too small; and six alloys' interaction parameters lay on average 0.03 eV from those fitted to phase diagrams, usually above."}, "notes": ["The distances are means over each shared site's 4 nearest atoms.", "The formation energy is relative to fcc Cu, fcc Ag, α-Ga and orthorhombic S₈."], "values": {"band_gap_eV": 2.09, "band_gap_with_spin_orbit_eV": 2.08, "gap_type": "direct", "valence_top_at": "Γ", "conduction_bottom_at": "Γ", "bowing_at_this_x_eV": 0.45, "end_members_gaps_in_this_structure_eV": {"CuGaS2": 2.15, "AgGaS2": 2.25}, "mixing_energy_meV_per_atom": 10.7, "interaction_parameter_eV_per_shared_site": 0.228, "formation_energy_eV_per_atom": -0.682, "density_g_per_cm3": 4.49, "volume_Å3_per_atom": 19.29, "volume_above_vegards_law_percent": -0.1, "mean_nearest_neighbour_distances_Å": {"Cu–S": 2.31, "Ag–S": 2.5}}, "structure": {"cell": {"a": 5.408, "c": 10.552}, "sites": [[{"Cu": 0.75, "Ag": 0.25}, "4a", 0, 0, 0], ["Ga", "4b", 0, 0, 0.5], ["S", "8d", 0.2598, 0.25, 0.125]], "relaxed_in": "r²SCAN", "starting_structure": "one between the relaxed CuGaS2 and AgGaS2, both begun in the structure of CuGaS2, which is a measured one from the Crystallography Open Database"}, "ground_state": {"method": "r²SCAN", "program": "dft", "energy_above_hull_meV_per_atom": 11}, "notes_on_the_results": {"notes": ["The structure is the supercell's average, in CuGaS2's symmetry, and the atoms lie up to 0.23 Å from its sites. A learned potential took the relaxation's first steps, and DFT finished it."]}, "run_times": {"this_property": ["r²SCAN single point, 2 runs (8 atoms): 7 s (75 k-points, spin-polarised) and 12 s (245 k-points) on 4 vCPUs.", "r²SCAN relaxation (8 atoms, 75 k-points, 4 steps): 6 s on 4 vCPUs (AMD EPYC 9R45).", "r²SCAN single point with band energies, 2 runs (8 atoms, 75 k-points): 4 s (bands at 3 k-points) and 11 s (bands at 61 k-points) on 4 vCPUs (AMD EPYC).", "The learned potential PET-MAD, first guess at the structure, which DFT may not use (8 atoms): 11 s on 4 vCPUs (AMD EPYC).", "r²SCAN single point, 5 runs (8 atoms): from 7 s (75 k-points, spin-polarised) to 10 s (128 k-points) on 4 vCPUs (AMD EPYC), summing to 40 s.", "r²SCAN relaxation, 2 runs (8 atoms, 75 k-points, 5 steps): 9 s each on 4 vCPUs (AMD EPYC).", "r²SCAN relaxation (128 atoms, 2×2×2 k-mesh, 4 steps): 2.1 min on 16 vCPUs (AMD EPYC).", "r²SCAN single point with band energies, 4 runs (8 atoms): from 4 s (16 k-points, bands at 2 k-points) to 10 s (75 k-points, bands at 38 k-points) on 4 vCPUs (AMD EPYC), summing to 26 s.", "r²SCAN single point with band energies (128 atoms, 1 k-point, bands at 1 k-point): 34 s on 16 vCPUs (AMD EPYC).", "The learned potential PET-MAD, relaxations of the shaken end members, with the choice of their supercell (128 atoms): 79 s on 4 vCPUs (Intel Xeon).", "HSE06 single point with band energies, 4 runs (8 atoms, bands at 2 k-points): from 14 s (16 k-points) to 20 s (5×5×5 k-mesh) on 16 vCPUs (AMD EPYC), summing to 68 s.", "icet and the learned potential PET-MAD, search for a special quasirandom structure, and its relaxation to start DFT from (128 atoms): 1.9 min on 4 vCPUs (Intel Xeon).", "r²SCAN+SOC single point with band energies, 2 runs (8 atoms, 16 k-points, bands at 2 k-points): 9 to 10 s each on 4 vCPUs (AMD EPYC).", "HSE06 single point with unfolded bands (128 atoms, 1 k-point, bands at 1 k-point): 22 min on 32 vCPUs (AMD EPYC).", "Together these used 13 vCPU-hours.", "Its runs, timed or not, include those on its pure end members."]}}